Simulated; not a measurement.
{"formula": "Cd4ZnTe5", "space_group": "R3m", "property": "refractive index and optical absorption", "method": {"name": "r²SCAN with spin–orbit coupling, by independent particles, with the shift that would give HSE06's gap without the coupling, and without excitons, local fields or phonons", "program": "dft", "known_error": "In our tests it missed 15 measured gaps of compounds of Tl, Pb or Bi by 0.4 eV on average, mostly too low, and eight refractive indices were 4% too high."}, "notes": ["Each transition is smeared by 0.1 eV, which limits how well an onset is placed.", "The onsets share the error of HSE06's gap. In our tests on 150 semiconductors to which it gave 1 to 4 eV, HSE06 missed the measured gap by 0.3 eV on average, and was up to about 1 eV too narrow in ionic ones.", "The remaining notes are on the crystal's structure and ground state.", "Without spin–orbit coupling, a narrow gap in r²SCAN+rVV10 of a compound of Sb, Te, Hg or Tl can be too wide as well as too narrow.", "With spin–orbit coupling a gap in r²SCAN+rVV10 is usually too narrow, so it needn't be nearer the real one than the gap without."], "caution": "Some of these results are doubtful; see the notes after them.", "values": {"refractive_index_at_long_wavelengths": 2.7, "electronic_permittivity": 7.3, "refractive_index_at_589_nm": 2.98, "refractive_index_at_589_nm_by_polarisation": {"across c": 2.97, "along c": 2.99}, "birefringence_at_long_wavelengths": 0.013, "birefringence_at_589_nm": 0.011, "abbe_number": null, "onset_of_direct_absorption_at_1_per_μm_eV": 1.47, "onset_above_band_gap_eV": 0.16, "onset_of_direct_absorption_at_10_per_μm_eV": 2.83, "direct_absorption_at_589_nm_per_μm": 3.9, "efficiency_of_an_ideal_solar_cell_0.5_μm_thick_by_direct_absorption_percent": 28.6}, "structure": {"cell": {"a": 4.543, "c": 55.94}, "sites": [["Cd", "3a", 0, 0, 0], ["Cd", "3a", 0, 0, 0.1969], ["Cd", "3a", 0, 0, 0.4015], ["Cd", "3a", 0, 0, 0.5985], ["Zn", "3a", 0, 0, 0.7997], ["Te", "3a", 0, 0, 0.1465], ["Te", "3a", 0, 0, 0.3512], ["Te", "3a", 0, 0, 0.5482], ["Te", "3a", 0, 0, 0.7526], ["Te", "3a", 0, 0, 0.9497]], "relaxed_in": "r²SCAN+rVV10", "starting_structure": "a calculated one from the Alexandria database"}, "ground_state": {"method": "r²SCAN+rVV10", "program": "dft", "energy_above_hull_meV_per_atom": 14, "magnetic_order": "none"}, "notes_on_the_results": {"notes": ["Every transition is moved up by 0.38 eV, which without the coupling would make the least direct gap 1.57 eV, as in HSE06. The coupling narrows r²SCAN's least direct gap by 0.26 eV, to 0.92 eV, which the shift makes 1.31 eV. It narrows r²SCAN's band gap by 0.26 eV, and the same change turns the 1.57 eV in HSE06 into 1.31 eV.", "The absorption at 589 nm is rough: near that height above the edge, a sum on this k-mesh without the coupling is up to 30% off the converged absorption. The absorption that is given below without the coupling is the converged one.", "The polarisations' onsets lie close together: their spread, from where one reaches 1 per μm to where all do, is 0.05 eV.", "Up to 8 eV, the mean ε₂, smoothed, has peaks of 16 at 5.2 eV and 8.8 at 6.4 eV.", "Light of 589 nm lies above the direct gap, so the index there is the real part of a complex one, which we haven't tested and which can change fast with the wavelength. The mean index rises by 0.2061 from 656 to 486 nm, for an Abbe number of 9.6, which doesn't count, since the crystal absorbs at or near those wavelengths.", "Sunlight (AM1.5G) offers 35.7 mA/cm² above the band gap of 1.31 eV, of which a film 500 nm thick on a mirror, with no reflection at its front, absorbs 30.8. With only the radiative loss of a perfect absorber with that gap, a film's efficiency would be 28.6%.", "Without the coupling, by the same functional and shift, absorption would reach 1 per μm at 1.68 eV, which is 0.11 eV above its band gap of 1.57 eV; at 589 nm the absorption would be 3.8 per μm and the index 3.02; a film's efficiency would be 27.6%."]}, "run_times": {"this_property": ["r²SCAN single point, 2 runs (10 atoms): 5 s (25 k-points) and 25 s (128 k-points) on 4 vCPUs.", "r²SCAN single point with band energies (10 atoms, 25 k-points, bands at 35 k-points): 5 s on 16 vCPUs (AMD EPYC).", "r²SCAN single point with band energies (10 atoms, 25 k-points, bands at 7 k-points): 12 s on 4 vCPUs (Intel Xeon 6975P-C).", "HSE06 single point (10 atoms, 49 k-points): 13 s on 16 vCPUs (AMD EPYC).", "r²SCAN+SOC single point with band energies (10 atoms, 25 k-points, with a search for the band edges over many further k-points): 19 s on 16 vCPUs (AMD EPYC).", "r²SCAN+SOC single point with independent-particle optics (10 atoms, 100 k-points, 2,700-point k-mesh for the optics, 116 empty bands): 23 min on 32 vCPUs (AMD EPYC).", "r²SCAN single point with independent-particle optics (10 atoms, 100 k-points, 2,700-point k-mesh for the optics, 58 empty bands): 4.4 min on 16 vCPUs (AMD EPYC).", "r²SCAN single point with independent-particle optics (10 atoms, 64 k-points, 58 empty bands): 5.9 min on 4 vCPUs (AMD EPYC).", "Together these used 14 vCPU-hours."]}}